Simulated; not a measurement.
{"formula": "ZnMnN", "space_group": "R3m", "property": "magnetocrystalline anisotropy and orbital moments", "method": {"name": "r²SCAN with spin–orbit coupling, in the projected form, by second variation, summed by tetrahedra", "program": "dft", "known_error": "On 20 ferromagnetic metals in our tests, given their measured structures and orders, it had the measured easy direction for 16 and the anisotropy constant within a factor of two for 10, but another order can reverse its sign. r²SCAN has no unique form for spins that can tilt. On 60 random magnets with small cells, in the DFT code but with smearing, older PAW data and coarser k-meshes, the spin–orbit part in its multicollinear form, which we trust less, differed from the projected form's by a median of 21%, and had the other sign for 6. In the projected form, second variation came within 10% of self-consistent runs for 56 of the 58 of those that had both."}, "notes": ["The anisotropy is for 0 K, and includes the dipolar energy. We haven't tested the orbital moments against measurements.", "The remaining notes are on the crystal's structure and ground state.", "r²SCAN can give a metal moments that are too large, or that the real one lacks, and can choose the wrong order."], "caution": "The crystal's structure or ground state is in some doubt; see the notes after the results.", "structure": {"cell": {"a": 2.879, "c": 14.817}, "sites": [["Zn", "3a", 0, 0, 0], ["Mn", "3a", 0, 0, 0.475], ["N", "3a", 0, 0, 0.8687]], "relaxed_in": "r²SCAN", "starting_structure": "a calculated one from the Alexandria database"}, "values": {"anisotropy_constant_MJ_per_m3": 0.53, "anisotropy_energy_meV_per_magnetic_atom": 0.12, "easy_axis": "[1 0.50 −0.66]", "hard_axis": "[1 0.50 0.04]", "direction_is_clear_of_the_k_point_error": true, "orbital_moments_μB": {"spins along [1 0.50 −0.66]": {"Mn": -0.004}, "spins along b": {"Mn": 0.001}}}, "ground_state": {"method": "r²SCAN", "program": "dft", "energy_above_hull_meV_per_atom": 132, "magnetic_order": "antiferromagnetic"}, "notes_on_the_results": {"notes": ["In the calculated order, spins are opposed in 2/3 of the Mn–Mn pairs at 2.88 Å. The real crystal's pattern can be another.", "Spin–orbit coupling is added to the collinear state by second variation. In r²SCAN the spin moments within atomic spheres are Mn ±2.48, N ±0.06 μB.", "The easiest direction is [1 0.50 −0.66]. Spins along b cost 0.117 meV per magnetic atom more, and along [1 0.50 0.04], the hardest, 0.137. The barrier between the first two is K = 0.53 MJ/m³, to within about 0.01 from the k-points and how they are summed. The order has less symmetry than the crystal, and this is for the domain whose spins are reversed by the shortest step along [110] and kept by that along b.", "In meV per magnetic atom, the energy along b less that along [1 0.50 −0.66] is made of +0.138 from spin–orbit coupling in second variation with smearing, +0.001 from removing the smearing and −0.022 from the dipolar fields between the atoms (without a sample's shape). Half the change in each element's spin–orbit energy is Zn +0.014, Mn +0.124, N +0.001. That splits what two elements cause together equally between them, and would add up to the first part if second order were exact.", "Orbital moments are means over a site's atoms, projected on orthogonalised (Löwdin) atomic orbitals, in second variation, and positive where parallel to the atom's spin.", "The dipolar part is summed over the spin density of the run without spin–orbit coupling. It leaves out each atom's field on itself, taking an atom to be all the points that lie nearest to it. With touching spheres as the atoms, it would be −0.016 meV per magnetic atom, in place of −0.022.", "In its projected form, r²SCAN sees the spin density only along the direction that is being tested, so a tilt of the spins away from that direction has no exchange field.", "The finest k-mesh has 4,704 points. The directions' energies are summed on it by tetrahedra, which have no smearing but converge more slowly with the k-mesh. The density, the spin and orbital moments and the elements' shares have a Gaussian smearing of 0.1 eV. The PAW data and the cutoff, of 561 eV, are the defaults of the DFT code.", "The remaining notes are on the crystal's structure and ground state.", "In its magnetic order, a distortion strains the crystal by up to 1.3% and shifts atoms by up to 0.02 Å, which is averaged out in the structure that is given."]}, "run_times": {"this_property": ["r²SCAN single point (6 atoms, 588 k-points, spin-polarised): 20 s on 4 vCPUs (Intel Xeon).", "NumPy and SciPy, dipolar sum over the spin density: 2 s on 4 vCPUs (Intel Xeon).", "r²SCAN single point with force-theorem magnetic anisotropy, continued from the converged state (6 atoms, 588 k-points, 4,704-point k-mesh for the non-self-consistent bands, spin-polarised): 5.9 min on 4 vCPUs (Intel Xeon).", "Together these used 25 vCPU-minutes."]}}